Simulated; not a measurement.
{"material": "amorphous Mg₂Nb₂O₇ on GaN", "family": "amorphous insulators on GaN and silicon carbide", "design": {"channel": "GaN", "host": "Mg", "guest": "Nb", "share": 0.5, "nitrogen": 0}, "what": "one cell of amorphous Mg₂Nb₂O₇", "formula": "Mg20Nb20O70", "method": "Quenched from the melt with the learned potential PET-MAD, which also gave the vibrations, and relaxed with its cell in r²SCAN (our DFT code). The gap with vibrations is from one snapshot, so its difference from the gap at rest is noisy. A gap is at Γ. It passes over one filled level for every 20 anions, and up to as many empty ones that are spread over fewer than ten atoms. The number of empty levels that are passed over is 2 in r²SCAN, 1 in HSE06, and in dielectric-dependent PBE0 1 at rest and 2 in the snapshot. So those four gaps may not all end on the same level. With 1 empty level passed over in each, and the same filled ones, the gaps would be 3.58, 4.68, 5.82 and 5.74 eV. Our DFT code is version 0.2.0, and VASP is version 6.6.1, in our patched build r10. PET-MAD gives forces in two ways, as the gradient of its energy and by a quicker direct prediction, which needn't agree with it. This cell was quenched with the gradient, and the glasses in the method's own check against measurements with the direct forces. The optical permittivity is from r²SCAN in VASP.", "check_against_measurements": {"summary": "Barriers for holes were compared with 18 photoemission values from three groups, mostly of simple oxides on GaN. A change of insulator within one group's values was 0.63 eV off, against 1.03 eV for predicting no change, but among the metal oxides alone it was hardly better than predicting no change. Barriers for electrons failed the same check (1.6 eV off, no better than no change), and oxynitrides, the interface's own dipole and the other properties are unchecked.", "properties": {"barrier for holes": {"bar": "missed, with an error in a change of 0.63 eV, where 0.5 was allowed and predicting no change gives 1.03", "least_change_taken_as_resolved": "0.65 eV"}}, "failed": {"barrier for electrons": "an error in a change of 1.63 eV, against a bar of 0.50 and 1.60 for predicting no change"}}, "known_limit": "Against 12 measured cases on GaN and SiC, ten of this method's conduction edges were within about 0.8 eV, as often high as low. MgO's was about 3 eV too low, and that of an oxide of Al and Ti 1.5 eV too high. So a change in the barrier for electrons between insulators was no better than predicting none.", "caveats": ["By our own rule, a cell is partly crystallised if its cations' strongest Bragg peak is over half a perfect crystal's. Glassy ones have 0.15 to 0.4 of it, and some lie between.", "The hybrid's gaps of these glasses can miss those of real films by about 2 eV either way. Silica's is 9.9 eV against a measured 8.9 (Afanas'ev and Stesmans, 2000), and MgO's barriers on GaN are 2.3 eV for holes and 0.1 for electrons, against a measured 1.2 and 2.8 (Supardan and colleagues, 2019)."], "quench_ps": 14.1, "partly_crystallised": false, "density_g_cm3": 3.752, "optical_permittivity_zz": 3.455, "gap_ev": {"r2scan": 3.665, "hse06": 4.679, "dielectric_dependent_pbe0": 5.818, "dielectric_dependent_pbe0_with_vibrations": 5.74}, "cations": {"Mg": {"anions_around": 5.0, "median_bond_angstrom": 2.032}, "Nb": {"anions_around": 5.05, "median_bond_angstrom": 1.916}}, "largest_force_left_ev_angstrom": 0.025, "structure_from_learned_potential": {"lattice_angstrom": [[11.562, 0.0, 0.0], [0.0, 11.562, 0.0], [0.0, 0.0, 11.562]], "sites_fractional": [["Nb", 0.3614, 0.6287, 0.3997], ["O", 0.9469, 0.1355, 0.0009], ["O", 0.8084, 0.6379, 0.4948], ["Nb", 0.8818, 0.3605, 0.7291], ["Mg", 0.6071, 0.7231, 0.4535], ["Nb", 0.0832, 0.5958, 0.6756], ["O", 0.486, 0.3075, 0.35], ["Mg", 0.8292, 0.3446, 0.241], ["Mg", 0.5052, 0.0972, 0.0667], ["O", 0.1362, 0.2916, 0.9811], ["Mg", 0.7733, 0.7891, 0.2731], ["O", 0.0872, 0.8123, 0.1547], ["O", 0.8636, 0.248, 0.6169], ["Mg", 0.4312, 0.8086, 0.9713], ["Mg", 0.7618, 0.2049, 0.4879], ["Mg", 0.9757, 0.1112, 0.6377], ["O", 0.6439, 0.594, 0.0257], ["O", 0.0202, 0.4387, 0.7067], ["Mg", 0.498, 0.1493, 0.4122], ["O", 0.6018, 0.8486, 0.9523], ["O", 0.8875, 0.0433, 0.5043], ["O", 0.6366, 0.8807, 0.1879], ["O", 0.4691, 0.4601, 0.0958], ["Nb", 0.9271, 0.0667, 0.3454], ["O", 0.8364, 0.1984, 0.3276], ["O", 0.0761, 0.0929, 0.3011], ["Mg", 0.2663, 0.591, 0.9291], ["O", 0.8394, 0.3406, 0.8883], ["O", 0.7777, 0.4767, 0.6882], ["O", 0.9812, 0.3796, 0.1695], ["O", 0.4187, 0.8679, 0.8099], ["O", 0.2991, 0.9414, 0.6038], ["O", 0.5995, 0.4132, 0.9109], ["O", 0.8866, 0.4328, 0.3794], ["Nb", 0.4554, 0.9186, 0.6711], ["Nb", 0.457, 0.3462, 0.9774], ["O", 0.4192, 0.9484, 0.0794], ["O", 0.6715, 0.6745, 0.7895], ["O", 0.1377, 0.0072, 0.9657], ["O", 0.4559, 0.7316, 0.1384], ["Mg", 0.6693, 0.9867, 0.3275], ["O", 0.3373, 0.1365, 0.464], ["O", 0.3233, 0.5698, 0.5395], ["O", 0.8299, 0.7787, 0.1024], ["Nb", 0.7194, 0.9037, 0.0407], ["Nb", 0.1144, 0.4085, 0.1], ["O", 0.0543, 0.5745, 0.5119], ["O", 0.117, 0.5674, 0.0477], ["Nb", 0.105, 0.1595, 0.8932], ["O", 0.7375, 0.1446, 0.8273], ["Mg", 0.3893, 0.3626, 0.2227], ["O", 0.226, 0.1445, 0.7915], ["O", 0.939, 0.6611, 0.2639], ["Mg", 0.1578, 0.8128, 0.3063], ["O", 0.6812, 0.3519, 0.475], ["O", 0.6462, 0.0841, 0.4694], ["Nb", 0.1335, 0.8522, 0.0074], ["O", 0.2893, 0.9224, 0.2847], ["O", 0.2271, 0.3896, 0.205], ["O", 0.7088, 0.8496, 0.4181], ["O", 0.816, 0.9058, 0.9082], ["O", 0.4352, 0.1022, 0.6801], ["O", 0.1487, 0.7525, 0.6374], ["Mg", 0.6844, 0.8504, 0.796], ["O", 0.6137, 0.9876, 0.7109], ["O", 0.2126, 0.5658, 0.7678], ["O", 0.2976, 0.3177, 0.6339], ["O", 0.2592, 0.7669, 0.9697], ["O", 0.6514, 0.6609, 0.2738], ["Mg", 0.9253, 0.8392, 0.7896], ["Nb", 0.9256, 0.5765, 0.4103], ["Nb", 0.8027, 0.1865, 0.9763], ["Nb", 0.2868, 0.1643, 0.6203], ["O", 0.5292, 0.8033, 0.5956], ["O", 0.8444, 0.9604, 0.2595], ["Mg", 0.6244, 0.4395, 0.6167], ["Nb", 0.9543, 0.6732, 0.0906], ["O", 0.9572, 0.6672, 0.7388], ["Mg", 0.7476, 0.4456, 0.0053], ["O", 0.7992, 0.8337, 0.6742], ["Mg", 0.2119, 0.0494, 0.3874], ["O", 0.0093, 0.7703, 0.9452], ["O", 0.5097, 0.1869, 0.9055], ["O", 0.9984, 0.1996, 0.7835], ["Mg", 0.7381, 0.9412, 0.556], ["Nb", 0.4393, 0.892, 0.2314], ["O", 0.6878, 0.0709, 0.048], ["Mg", 0.3381, 0.4764, 0.6829], ["O", 0.028, 0.9522, 0.7088], ["O", 0.45, 0.7676, 0.3732], ["O", 0.601, 0.278, 0.6765], ["O", 0.4431, 0.5259, 0.2944], ["O", 0.5026, 0.5055, 0.7194], ["O", 0.421, 0.2411, 0.1001], ["O", 0.1374, 0.1009, 0.5691], ["Nb", 0.5921, 0.4311, 0.3719], ["O", 0.2253, 0.665, 0.3337], ["O", 0.5688, 0.5525, 0.4841], ["O", 0.505, 0.0325, 0.2818], ["Nb", 0.5644, 0.5742, 0.8513], ["Nb", 0.1388, 0.9056, 0.5985], ["Mg", 0.7966, 0.6611, 0.6665], ["O", 0.4348, 0.6423, 0.9092], ["O", 0.1031, 0.8994, 0.4414], ["O", 0.3366, 0.4153, 0.9054], ["Nb", 0.5561, 0.6045, 0.1603], ["O", 0.6745, 0.4431, 0.2348], ["O", 0.7613, 0.2942, 0.0877], ["O", 0.8781, 0.5542, 0.035], ["Nb", 0.5852, 0.1523, 0.763]]}, "structure_after_r2scan": {"lattice_angstrom": [[11.589, 0.111, 0.32], [0.111, 11.438, -0.02], [0.32, -0.02, 11.576]], "sites_fractional": [["Nb", 0.3445, 0.6415, 0.3962], ["O", 0.9432, 0.1159, 0.9867], ["O", 0.8199, 0.6237, 0.494], ["Nb", 0.8839, 0.3604, 0.7319], ["Mg", 0.5885, 0.726, 0.4616], ["Nb", 0.0913, 0.597, 0.6769], ["O", 0.5062, 0.32, 0.3533], ["Mg", 0.8462, 0.3419, 0.2391], ["Mg", 0.5073, 0.0968, 0.0518], ["O", 0.1395, 0.2716, 0.9724], ["Mg", 0.7684, 0.774, 0.2742], ["O", 0.0781, 0.8199, 0.155], ["O", 0.8682, 0.2558, 0.6109], ["Mg", 0.4252, 0.8123, 0.9733], ["Mg", 0.7603, 0.2129, 0.4913], ["Mg", 0.9758, 0.1167, 0.6304], ["O", 0.6409, 0.598, 0.0239], ["O", 0.02, 0.4413, 0.7106], ["Mg", 0.5064, 0.1581, 0.4137], ["O", 0.5969, 0.844, 0.9518], ["O", 0.8871, 0.039, 0.5063], ["O", 0.631, 0.8684, 0.1909], ["O", 0.4733, 0.4641, 0.1085], ["Nb", 0.9234, 0.0575, 0.3456], ["O", 0.8487, 0.1994, 0.3307], ["O", 0.0762, 0.0627, 0.298], ["Mg", 0.263, 0.5927, 0.9294], ["O", 0.8311, 0.3378, 0.8916], ["O", 0.7753, 0.4763, 0.6954], ["O", 0.9961, 0.3665, 0.1523], ["O", 0.4064, 0.8881, 0.8203], ["O", 0.3029, 0.9499, 0.5986], ["O", 0.5949, 0.409, 0.9205], ["O", 0.9202, 0.4301, 0.3685], ["Nb", 0.4485, 0.9262, 0.6766], ["Nb", 0.4505, 0.3488, 0.9895], ["O", 0.4204, 0.9548, 0.0838], ["O", 0.6692, 0.6743, 0.7846], ["O", 0.1422, 0.0019, 0.9555], ["O", 0.4451, 0.735, 0.1421], ["Mg", 0.6673, 0.9799, 0.3282], ["O", 0.3391, 0.1522, 0.453], ["O", 0.308, 0.5858, 0.5398], ["O", 0.8254, 0.7721, 0.0999], ["Nb", 0.714, 0.8932, 0.0376], ["Nb", 0.1334, 0.3988, 0.0882], ["O", 0.0664, 0.5785, 0.5157], ["O", 0.1135, 0.5637, 0.0484], ["Nb", 0.0981, 0.1492, 0.8815], ["O", 0.7277, 0.1465, 0.8234], ["Mg", 0.3932, 0.3663, 0.2401], ["O", 0.2205, 0.1332, 0.772], ["O", 0.9341, 0.661, 0.2621], ["Mg", 0.1488, 0.8336, 0.3018], ["O", 0.7021, 0.3709, 0.4589], ["O", 0.6522, 0.087, 0.4649], ["Nb", 0.1264, 0.8492, 0.0052], ["O", 0.2869, 0.9331, 0.2918], ["O", 0.2324, 0.381, 0.202], ["O", 0.7015, 0.8409, 0.4208], ["O", 0.8124, 0.8978, 0.9034], ["O", 0.439, 0.1118, 0.6649], ["O", 0.1524, 0.7605, 0.6622], ["Mg", 0.6823, 0.8507, 0.7926], ["O", 0.6093, 0.9891, 0.7112], ["O", 0.2166, 0.5596, 0.7695], ["O", 0.3007, 0.3263, 0.6315], ["O", 0.2581, 0.7638, 0.9773], ["O", 0.6358, 0.6447, 0.2851], ["Mg", 0.9258, 0.838, 0.7822], ["Nb", 0.9459, 0.5748, 0.4083], ["Nb", 0.802, 0.18, 0.9699], ["Nb", 0.2881, 0.1718, 0.6125], ["O", 0.5205, 0.8012, 0.6081], ["O", 0.8376, 0.9544, 0.264], ["Mg", 0.6337, 0.4422, 0.6112], ["Nb", 0.9531, 0.6624, 0.0891], ["O", 0.9572, 0.6658, 0.7379], ["Mg", 0.7379, 0.4386, 0.0311], ["O", 0.8019, 0.8326, 0.6698], ["Mg", 0.2111, 0.0648, 0.39], ["O", 0.0106, 0.7605, 0.9443], ["O", 0.4949, 0.1939, 0.8967], ["O", 0.9931, 0.205, 0.7784], ["Mg", 0.7426, 0.9378, 0.5519], ["Nb", 0.4373, 0.9003, 0.2351], ["O", 0.6821, 0.0632, 0.0423], ["Mg", 0.3469, 0.4866, 0.6694], ["O", 0.0252, 0.9644, 0.7141], ["O", 0.4392, 0.7752, 0.379], ["O", 0.6152, 0.273, 0.6561], ["O", 0.4369, 0.5312, 0.3039], ["O", 0.5045, 0.4958, 0.7261], ["O", 0.4366, 0.2429, 0.1121], ["O", 0.1397, 0.1058, 0.5572], ["Nb", 0.6066, 0.4496, 0.3646], ["O", 0.2129, 0.6776, 0.328], ["O", 0.5677, 0.5549, 0.4929], ["O", 0.5062, 0.0324, 0.2911], ["Nb", 0.5678, 0.5709, 0.8516], ["Nb", 0.1425, 0.9103, 0.6054], ["Mg", 0.8032, 0.6579, 0.6636], ["O", 0.436, 0.642, 0.9098], ["O", 0.0998, 0.8863, 0.4584], ["O", 0.3142, 0.4201, 0.9535], ["Nb", 0.5472, 0.6096, 0.1594], ["O", 0.6942, 0.443, 0.2207], ["O", 0.7686, 0.2754, 0.0941], ["O", 0.8736, 0.5441, 0.0429], ["Nb", 0.5837, 0.1568, 0.7552]]}, "run_times": ["r²SCAN and HSE06 on the channel's crystal in our DFT code (4 atoms): 11 s on 16 vCPUs (Intel Xeon).", "melt and quench of the insulator on the channel with PET-MAD, 10 runs (287 atoms): 657 to 1,606 s each on 16 vCPUs (AMD EPYC, Intel Xeon).", "r²SCAN relaxation of the stack in our DFT code, 10 runs (377 atoms): 458 to 777 s each on 16 vCPUs (AMD EPYC, Intel Xeon).", "melt, quench and vibrations of the glass with PET-MAD, on its energy's gradient, 6 runs (110 atoms): 4,148 to 4,518 s each on 4 vCPUs (AMD EPYC).", "r²SCAN relaxation of the glass in our DFT code, 6 runs (110 atoms): 170 to 470 s each on 16 vCPUs (AMD EPYC, Intel Xeon).", "levels of the glass in our DFT code, once with HSE06 and twice with dielectric-dependent PBE0, 6 runs (110 atoms): 297 to 519 s each on 16 vCPUs (AMD EPYC)."]}